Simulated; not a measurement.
{"formula": "Ba3Pt2InO9", "space_group": "P6_3/mmc", "property": "relaxed structure and formation energy", "method": {"name": "r²SCAN", "program": "our DFT code", "known_error": "On oxides and halides in our tests, it missed measured formation enthalpies by 0.07 eV per atom and volumes by 1% on average. Its competing phases and elements may have used any of our builds. Put on one zero, their energies agreed within 0.13 meV per atom in nine of ten, but about one magnetic run in fifty ended in another state."}, "notes": ["A learned potential took the relaxation's first steps, and DFT finished it. No distortion of lower symmetry was looked for, except any that an order of spins or orbitals brings, so the crystal may be unstable against one.", "The values with spin–orbit coupling rest on a further run, with no atom moved and the spins started along c. All the others leave it out. In our tests on six compounds, our DFT code and VASP differed by 0.01 eV per atom on average in the coupling's effect on the formation energy.", "The hull is built from a list of measured and predicted phases of these elements, in the same method. Most of those were relaxed by a learned potential and then loosely by DFT, which in a few left the potential's cell as it was.", "In our tests the cohesive energies of 22 transition metals missed by 0.4 eV per atom on average, and a compound carries its elements' errors in proportion.", "The states at the Fermi level are averaged over about 0.1 eV.", "A label such as Ba1 counts that element's sites, in the structure's order.", "The formation energy is relative to bcc Ba, fcc Pt, tetragonal In and O₂ molecules.", "Our list of phases has no other structure of this formula, so none was compared.", "Without a U, r²SCAN can turn an insulating oxide or halide with moments into a metal.", "r²SCAN can give a metal moments that are too large, or that the real one lacks, and can choose the wrong order."], "caution": "Some of these results are doubtful; see the notes after them.", "values": {"formation_energy_eV_per_atom": -1.872, "energy_above_hull_meV_per_atom": 2, "cohesive_energy_eV_per_atom": 4.9, "band_gap_eV": 0.0, "states_at_fermi_level_per_eV_per_atom": 0.52, "unenhanced_sommerfeld_coefficient_mJ_per_K2_per_mol_of_atoms": 1.22, "density_g_per_cm3": 8.12, "volume_Å3_per_atom": 14.47, "magnetic_order": "ferromagnetic", "kind_of_order_is_decided_in_this_method": false, "net_moment_μB_per_formula_unit": 0.85, "formation_energy_with_spin_orbit_eV_per_atom": -1.896, "band_gap_with_spin_orbit_eV": 0.0, "states_at_fermi_level_with_spin_orbit_per_eV_per_atom": 0.43, "dimensions_of_bonding": 3, "is_polar": false, "nearest_neighbours_Å": {"Pt–O": 1.98, "In–O": 2.11, "Ba–O": 2.92}, "neighbours": {"Ba1": "12 O (6 at 2.92 and 6 at 3.01 Å) [BaO₁₂ anticuboctahedron]", "Ba2": "12 O (6 at 2.92, 3 at 2.97 and 3 at 3.06 Å) [BaO₁₂ cuboctahedron]", "Pt": "6 O (3 at 1.98 and 3 at 2.03 Å) [PtO₆ octahedron, angles 80 to 94°]", "In": "6 O at 2.11 Å [InO₆ octahedron]", "O1": "2 Pt at 2.03 Å (84° apart) and 4 Ba (2 at 2.92 and 2 at 3.06 Å)", "O2": "1 Pt at 1.98 Å, 1 In at 2.11 Å (Pt–O–In 179°) and 4 Ba (2 at 2.92, 1 at 2.97 and 1 at 3.01 Å)"}, "shortest_distances_of_other_pairs_Å": {"Pt–Pt": 2.72, "Ba–Pt": 3.53, "Ba–In": 3.6}, "lowest_mixture_of_other_formulas": [{"formula": "BaPtO3", "space_group": "P6_3cm", "share_of_atoms": 0.667, "formation_energy_eV_per_atom": -1.738, "structure_is_by_analogy": true}, {"formula": "BaIn2O4", "space_group": "P2_1/m", "share_of_atoms": 0.233, "formation_energy_eV_per_atom": -2.17, "structure_is_from": "OQMD"}, {"formula": "BaO2", "space_group": "I4/mmm", "share_of_atoms": 0.1, "formation_energy_eV_per_atom": -2.087, "structure_is_from": "the Materials Project"}], "energy_above_that_mixture_meV_per_atom": 2}, "structure": {"cell": {"a": 5.834, "c": 14.732}, "sites": [["Ba", "2b", 0, 0, 0.25], ["Ba", "4f", "1/3", "2/3", 0.0855], ["Pt", "4f", "1/3", "2/3", 0.6577], ["In", "2a", 0, 0, 0], ["O", "6h", 0.5176, 0.0352, 0.25], ["O", "12k", 0.1707, 0.3414, 0.5828]], "relaxed_in": "r²SCAN", "before_relaxation": {"source": "a guess, made by putting other elements into another crystal's structure, and relaxing or resizing it with learned potentials", "space_group": "P6_3/mmc", "cell": {"a": 5.839, "c": 14.737}, "sites": [["Ba", "2b", 0, 0, 0.25], ["Ba", "4f", "1/3", "2/3", 0.0836], ["Pt", "4f", "1/3", "2/3", 0.6584], ["In", "2a", 0, 0, 0], ["O", "6h", 0.517, 0.034, 0.25], ["O", "12k", 0.1711, 0.3422, 0.5825]]}}, "notes_on_the_results": {"notes": ["Through its 12 O, Ba1 shares faces with 6 Ba, 6 Pt and 2 In, and corners with 12 Ba. Through its 12 O, Ba2 shares faces with 7 Ba, 4 Pt and 3 In, and corners with 9 Ba and 3 Pt. Through its 6 O, Pt shares faces with 7 Ba and 1 Pt, and corners with 3 Ba and 3 In. Through its 6 O, In shares faces with 8 Ba, and corners with 6 Pt.", "The relaxed crystal is itself among the listed phases, one built by analogy with a form of Ba₃InIr₂O₉.", "The magnetic order is undecided, since the lowest states are too close to rank with confidence.", "Its Fermi level lies about 0.3 eV below a gap of about 1.5 eV, with 2 holes between them for every 30 atoms."]}, "run_times": {"relaxation_and_ground_state": ["The learned potential PET-MAD, first guess at the structure, which DFT may not use (30 atoms): 16 s on 4 vCPUs (AMD EPYC).", "Our DFT code, r²SCAN single point, 5 runs (30 atoms): from 18 s (50 k-points, light settings) to 68 s (50 k-points, spin-polarised, light settings) on 4 vCPUs (AMD EPYC), summing to 3.2 min.", "Our DFT code, r²SCAN single point, 6 runs: from 11 s (30 atoms, 72 k-points, spin-polarised, light settings) to 40 s (60 atoms, 36 k-points, spin-polarised, light settings) on 16 vCPUs (AMD EPYC), summing to 2.3 min.", "Our DFT code, r²SCAN relaxation (30 atoms, 147 k-points, spin-polarised, 6 steps): 31 s on 16 vCPUs (AMD EPYC).", "Our DFT code, r²SCAN single point with band energies, 3 runs (30 atoms, 324 k-points, spin-polarised): from 40 s (bands at 19 k-points) to 57 s (bands at 72 k-points) on 16 vCPUs (AMD EPYC), summing to 2.5 min.", "Our DFT code, r²SCAN single point with density of states (30 atoms, 50 k-points, 400-point k-mesh for the density of states, spin-polarised): 29 s on 16 vCPUs (AMD EPYC).", "Our DFT code, r²SCAN+SOC single point with density of states, 2 runs (30 atoms, 50 k-points, 400-point k-mesh for the density of states): 80 to 81 s each on 16 vCPUs (AMD EPYC).", "Together these used 2.5 vCPU-hours."]}}